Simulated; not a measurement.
{"formula": "Y2Rh2Zn", "space_group": "Immm", "property": "Bader charges", "method": {"name": "r²SCAN, with Bader's analysis of the density", "program": "our DFT code", "known_error": "In our tests on over 100 crystals, our DFT code's and VASP's mean charges of an element differed by 0.01 e in the median, and by about 0.3 e at most, in perchlorates, where our DFT code's match a calculation with all the electrons."}, "notes": ["A Bader charge is not an oxidation state: in a salt it's usually smaller, and in an alloy it also counts how the atoms share the space.", "Our own script averages the atoms' charges, and gives any maximum of the density on a bond between two like atoms of a non-metal or metalloid to those atoms.", "Electrons between the atoms, as in an electride, count as an atom's unless the density has a maximum there."], "values": {"mean_charges_e": {"Y": 1.63, "Rh": -1.56, "Zn": -0.15}, "mean_basin_volumes_Å3": {"Y": 15.7, "Rh": 25.2, "Zn": 17.1}}, "structure": {"cell": {"a": 4.106, "b": 5.864, "c": 8.218}, "sites": [["Y", "4i", 0, 0, 0.2978], ["Rh", "4g", 0, 0.2625, 0], ["Zn", "2b", 0, 0.5, 0.5]], "relaxed_in": "r²SCAN", "starting_structure": "a calculated one from the Open Quantum Materials Database"}, "ground_state": {"method": "r²SCAN", "program": "our DFT code", "energy_above_hull_meV_per_atom": 0, "magnetic_order": "none"}, "run_times": {"this_property": ["Our DFT code, r²SCAN single point with Bader charges (5 atoms, 864 k-points): 17 s on 4 vCPUs (AMD EPYC)."]}}